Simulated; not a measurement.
{"title": "Electromigration barriers: the Zr vacancy on ZrSi2(001)", "crystal": {"formula": "ZrSi2", "structure": "C49", "space group": "Cmcm (63)", "r²SCAN conventional cell's edges in Å, and its angles": [3.688, 14.866, 3.666, 90.0, 90.0, 90.0]}, "face": "An ideal cut, bare and relaxed, with no search for a reconstruction or segregation. It has Si and Zr outermost.", "method": "Plane-wave PAW DFT, in a periodic slab of 126 atoms, 9.3 Å thick, with its lowest layers held, about 15 Å of vacuum and a dipole correction, at the perfect crystal's lattice at 0 K, with no spin–orbit coupling or zero-point energy. The learned potential PET-MAD proposed the starting structures, and gives none of the values. Structures and vibrations are r²SCAN's, without spin, with 0.25 eV of Gaussian smearing and k-points about 0.21 Å⁻¹ apart. Energies are single points on an interpolated mesh that is twice as fine, extrapolated from 0.15 eV of smearing to none, each with a search for lower electronic and magnetic states at 0.21 Å⁻¹. PBEsol and RPBE take those structures, scaled to their own volumes of the crystal. The smooth cutoff's middle is 360 eV in r²SCAN and 360 eV in the others. In our usual cell, of 90 sites, the defect came too near its own image, so the whole search was repeated in this wider one. The runs below include every cell's, and our tests of size began from the usual cells. The chemical potentials come from a bulk cell of 96 sites. The vibrations of form 2, form 3, form 4 and form 5 were run separately, in 30 minutes on an H100, and aren't among its listed runs.", "lab_check": "This method missed its lab check. The main method differed from 11 measured barriers of a metal's own adatom, on faces of Al, Cu, Ir, Rh and W, by 22% on average (9 too high), and gave no value for 1 more. Our limit for passing is 20%. Vacancies, formation energies and compounds' faces are unchecked.", "our_tests": "In r²SCAN, on pure metals, larger slabs moved 47 defects' easiest barriers on average by 5% of their mean size (0.29 eV at most, and 8 by over 10%), their formation energies by 10% (0.22 eV, and 22), and 39 activation energies by 4% (0.28 eV, and 7). Denser k-points moved barriers and activation energies by under 1% on average, and δD's prefactor by up to twofold. Compounds' faces weren't tested so. A search can miss a lower form or route. ", "about": "As this defect travels it carries 1 Zr atom the other way. A migration barrier is the highest saddle of the lowest route found on which the defect advances without end, over the lowest form that has the same atoms, which needn't lie on that route. How much it carries depends on its number too, so the activation energy adds its formation energy, with atoms taken from or given to the bulk. That is an effective energy at 300 °C, with the chemical potentials that the bulk's single defects set at the exact composition. δD is its number per area in equilibrium, with its vibrations' entropy, times its diffusion coefficient and an atom's volume, on a terrace with no steps or thermal expansion. Neither δD nor the activation energy is given where it forms for under 0.15 eV in this slab, since a face with so cheap a defect wouldn't stay as it was cut. Rates are from classical harmonic transition-state theory, with the forms in equilibrium with each other, and are poor for barriers under about 0.15 eV. All methods use r²SCAN's vibrations of all the free atoms, in which any mode under 1.0 THz counts as that, but for a saddle's unstable one. Diffusion is that of a walk on the listed hops. A hop with no prefactor of its own takes that of r²SCAN's limiting one, and a form with no vibrations of its own takes the entropy of r²SCAN's lowest. The walk's count of parallel paths can be threefold off. The temperatures stand for a working chip, an accelerated test and the hottest step in making its wiring, at zero pressure. The current's force isn't calculated here. Lengths are in Å, volumes in Å³, charges in e and moments in μB. Bader charges are rough, and are left out where the program found their basins unstable. In r²SCAN the Zr vacancy on (001) rests at 0 K as Si vacancy and Si on Zr's site, which is 0.56 eV lower, and its barrier counts from there.", "search": {"about": "The potential tried hops of near atoms of either element into an empty site, and of two in a chain where one alone fell back. The defect had to stay within about 5 Å across, with at most three further misplaced atoms or empty sites, and no deeper than 1.6 Å. It sought no saddle over 7 eV. r²SCAN screened the likely hops by single points, and refined the lowest routes by climbing-image elastic bands.", "on the potential": {"forms": 147, "elastic bands": 1604}, "in r²SCAN": {"single points": 52, "relaxations": 19, "elastic bands": 11}}, "supercell": [[12.9073, -7.4329, 0.0], [0.0, 14.8658, 0.0], [0.0, 0.0, 24.0]], "top layers of the clean face, in r²SCAN": {"Si": {"mean Bader charge": -0.67}, "Zr": {"mean Bader charge": 1.45}}, "forms, with energies over each method's lowest": [{"form": 1, "energy, eV": {"r²SCAN": 0.0, "PBEsol": 0.03, "RPBE": 0.0}, "in r²SCAN": {"parts": [{"part": "Si vacancy", "site's depth under the top": 0.0, "neighbours": {"Si": "1 at 2.16, 1 at 2.90", "Zr": "2 at 2.86, 1 at 2.89"}, "neighbours in the perfect cell": {"Si": "1 at 2.35", "Zr": "2 at 2.77, 2 at 2.83"}, "neighbours' mean Bader charges": {"Si": -0.59, "Zr": 1.47}}, {"part": "Si on Zr's site", "site's depth under the top": 0.2, "neighbours": {"Si": "1 at 2.33, 1 at 2.39, 1 at 2.45, 1 at 2.61, 1 at 2.68"}, "Bader charge": -0.13}], "the parts' distances from each other, from an antisite's lattice site": [2.77], "other atoms far off any site, with that distance": [["Si", 1.97], ["Si", 0.9], ["Si", 0.67]], "structure": {"elements, in order": "Si42Zr21Si42Zr20", "positions": [[3.6878, 6.6646, 6.5], [1.8439, 3.7129, 6.5], [1.8439, 0.7683, 8.3332], [3.6878, 3.72, 8.3332], [3.6878, 6.6646, 10.1664], [1.8439, 3.7129, 10.1664], [5.5317, -0.7683, 6.5], [3.6878, 11.1458, 6.5], [3.6878, 8.2012, 8.3332], [5.5317, 11.1529, 8.3332], [5.5317, -0.7683, 10.1664], [3.6878, 11.1458, 10.1664], [7.3756, 6.6646, 6.5], [5.5317, 3.7129, 6.5], [5.5317, 0.7683, 8.3332], [7.3756, 3.72, 8.3332], [7.3756, 6.6646, 10.1664], [5.5317, 3.7129, 10.1664], [9.2195, -0.7683, 6.5], [7.3756, -3.72, 6.5], [7.3756, 8.2012, 8.3332], [9.2195, -3.7129, 8.3332], [9.2195, -0.7683, 10.1664], [7.3756, -3.72, 10.1664], [11.0634, 6.6646, 6.5], [9.2195, 3.7129, 6.5], [9.2195, 0.7683, 8.3332], [11.0634, 3.72, 8.3332], [11.0634, 6.6646, 10.1664], [9.2195, 3.7129, 10.1664], [0.0, 6.6646, 6.5], [11.0634, -3.72, 6.5], [11.0634, 8.2012, 8.3332], [0.0, 3.72, 8.3332], [0.0, 6.6646, 10.1664], [11.0634, -3.72, 10.1664], [1.8439, -0.7683, 6.5], [0.0, 11.1458, 6.5], [0.0, 8.2012, 8.3332], [1.8439, 11.1529, 8.3332], [1.8439, -0.7683, 10.1664], [0.0, 11.1458, 10.1664], [3.6878, 1.5744, 6.5], [1.8439, 5.8585, 8.3332], [3.6878, 1.5744, 10.1664], [5.5317, 9.0073, 6.5], [3.6878, -1.5744, 8.3332], [5.5317, 9.0073, 10.1664], [7.3756, 1.5744, 6.5], [5.5317, 5.8585, 8.3332], [7.3756, 1.5744, 10.1664], [9.2195, 9.0073, 6.5], [7.3756, -1.5744, 8.3332], [9.2195, 9.0073, 10.1664], [11.0634, 1.5744, 6.5], [9.2195, 5.8585, 8.3332], [11.0634, 1.5744, 10.1664], [0.0, 1.5744, 6.5], [11.0634, -1.5744, 8.3332], [0.0, 1.5744, 10.1664], [1.8439, 9.0073, 6.5], [0.0, 13.2914, 8.3332], [1.8439, 9.0073, 10.1664], [1.8477, 0.7648, 12.0215], [3.6777, 3.7111, 12.0158], [3.7647, 6.861, 13.9384], [1.8741, 3.6232, 13.7971], [1.8222, 0.4839, 15.8082], [2.0781, 5.6622, 15.0186], [3.6828, 8.2006, 12.0103], [5.5263, 11.1452, 11.9773], [5.5179, -0.7531, 13.8311], [3.6695, 11.118, 13.9236], [3.8183, 3.7221, 15.629], [5.5393, 11.1787, 15.542], [5.53, 0.7759, 12.0269], [7.3728, 3.7004, 11.9931], [7.379, 6.6793, 13.8228], [5.5534, 3.7245, 13.8674], [5.5072, 0.509, 15.8151], [7.3729, 3.7735, 15.5399], [7.3807, 8.2048, 12.0049], [9.1958, -3.744, 11.9986], [9.2143, -0.7647, 13.8254], [7.3382, -3.7298, 13.8391], [7.3006, 7.9633, 15.8015], [8.9836, -3.6834, 15.673], [9.2161, 0.77, 12.0148], [11.0514, 3.704, 11.9997], [11.0604, 6.6732, 13.8543], [9.2352, 3.7091, 13.9033], [9.295, 0.4748, 15.8087], [11.0531, 3.7684, 15.5645], [11.0591, 8.2054, 12.031], [0.0089, 3.6972, 12.0051], [-0.0166, 6.6732, 13.8378], [11.034, -3.7277, 13.673], [11.0803, 7.9089, 15.8924], [-1.7252, 2.8828, 15.8747], [-0.0014, 8.2072, 12.0224], [1.8357, 11.1362, 12.0016], [1.8351, -0.7791, 13.8285], [-0.0011, 11.117, 13.9264], [0.4797, 7.2105, 16.0353], [1.8429, 11.1577, 15.5633], [1.8601, 5.8743, 12.0127], [3.6788, 1.5371, 13.9464], [3.687, -1.5669, 11.9996], [5.5472, 8.9774, 13.8464], [3.679, -1.5602, 15.5917], [5.5232, 5.862, 12.0059], [7.3992, 1.508, 13.9422], [5.5807, 5.8256, 15.5693], [7.3742, -1.5693, 12.0026], [9.1984, 8.9578, 13.933], [7.3492, -1.5459, 15.5854], [9.2155, 5.8687, 12.0066], [11.0491, 1.5386, 13.8862], [9.2028, 5.8841, 15.591], [11.0683, -1.5741, 12.0207], [-0.0016, 1.5149, 13.8856], [10.9762, -1.6661, 15.5757], [-0.0043, 13.301, 12.0048], [1.8302, 8.9466, 13.878], [0.0107, 13.2909, 15.5955]]}}}, {"form": 2, "energy, eV": {"r²SCAN": 0.08, "PBEsol": 0.06, "RPBE": 0.06}, "in r²SCAN": {"parts": [{"part": "Si vacancy", "site's depth under the top": 0.0}, {"part": "Zr vacancy", "site's depth under the top": 0.2}, {"part": "Si adatom", "height over the top": 0.21, "straight beneath": "no atom", "neighbours": {"Si": "1 at 2.32, 1 at 2.35, 1 at 2.39, 1 at 2.55"}}], "the parts' distances from each other": [2.77, 4.2, 4.49], "other atoms far off any site, with that distance": [["Si", 1.95], ["Si", 0.94]], "its vibrations' entropy over form 1's, in k": 0.4, "its share of these defects at 300 °C": 0.19}}, {"form": 3, "energy, eV": {"r²SCAN": 0.08, "PBEsol": 0.0, "RPBE": 0.04}, "in r²SCAN": {"parts": [{"part": "Si vacancy", "site's depth under the top": 0.0}, {"part": "Si on Zr's site", "site's depth under the top": 0.2}], "the parts' distances from each other, from an antisite's lattice site": [2.77], "other atoms far off any site, with that distance": [["Si", 2.06], ["Si", 1.97], ["Si", 0.61]], "its vibrations' entropy over form 1's, in k": 0.1, "its share of these defects at 300 °C": 0.13}}, {"form": 4, "energy, eV": {"r²SCAN": 0.13, "PBEsol": 0.04, "RPBE": 0.08}, "in r²SCAN": {"parts": [{"part": "Si vacancy", "site's depth under the top": 0.0}, {"part": "Si on Zr's site", "site's depth under the top": 0.2}], "the parts' distances from each other, from an antisite's lattice site": [2.77], "other atoms far off any site, with that distance": [["Si", 2.12], ["Si", 1.97], ["Si", 0.61]], "its vibrations' entropy over form 1's, in k": 0.7, "its share of these defects at 300 °C": 0.09}}, {"form": 5, "energy, eV": {"r²SCAN": 0.17, "PBEsol": 0.08, "RPBE": 0.13}, "in r²SCAN": {"parts": [{"part": "Si vacancy", "site's depth under the top": 0.0}, {"part": "Si on Zr's site", "site's depth under the top": 0.2}], "the parts' distances from each other, from an antisite's lattice site": [2.77], "other atoms far off any site, with that distance": [["Si", 1.98]], "its vibrations' entropy over form 1's, in k": 0.5, "its share of these defects at 300 °C": 0.03}}, {"form": 6, "energy, eV": {"r²SCAN": 0.19, "PBEsol": 0.18, "RPBE": 0.15}, "in r²SCAN": {"parts": [{"part": "Si vacancy", "site's depth under the top": 0.0}, {"part": "Si vacancy", "site's depth under the top": 0.3}, {"part": "Si on Zr's site", "site's depth under the top": 0.2}, {"part": "Si adatom", "height over the top": 0.11, "straight beneath": "no atom", "neighbours": {"Si": "2 at 2.38, 1 at 2.51", "Zr": "1 at 2.90"}}], "dumbbell": "Si and Si share Si's site, 2.51 Å apart.", "the parts' distances from each other, from an antisite's lattice site": [5.57, 2.77, 5.3, 2.8, 2.41, 3.06], "other atoms far off any site, with that distance": [["Si", 1.34], ["Si", 0.64], ["Si", 0.62]]}}, {"form": 7, "energy, eV": {"r²SCAN": 0.29, "PBEsol": 0.16, "RPBE": 0.15}, "in r²SCAN": {"parts": [{"part": "Si vacancy", "site's depth under the top": 0.3}, {"part": "Zr vacancy", "site's depth under the top": 0.2}, {"part": "Si adatom", "height over the top": 0.05, "straight beneath": "no atom", "neighbours": {"Si": "1 at 2.34, 1 at 2.38, 1 at 2.47", "Zr": "1 at 2.91"}}], "dumbbell": "Si and Si share Si's site, 2.47 Å apart.", "the parts' distances from each other": [2.8, 2.38, 3.01], "other atoms far off any site, with that distance": [["Si", 1.27]]}}, {"form": 8, "energy, eV": {"r²SCAN": 0.3, "RPBE": 0.24}, "in r²SCAN": {"parts": [{"part": "Si vacancy", "site's depth under the top": 0.3}, {"part": "Si vacancy", "site's depth under the top": 0.0}, {"part": "Si on Zr's site", "site's depth under the top": 0.2}, {"part": "Si adatom", "height over the top": 0.11, "straight beneath": "no atom", "neighbours": {"Si": "2 at 2.38, 1 at 2.50", "Zr": "1 at 2.90"}}], "dumbbell": "Si and Si share Si's site, 2.50 Å apart.", "the parts' distances from each other, from an antisite's lattice site": [4.18, 2.8, 2.42, 2.77, 5.55, 3.07], "other atoms far off any site, with that distance": [["Si", 1.33]]}}, {"form": 9, "energy, eV": {"r²SCAN": 0.56, "PBEsol": 0.33, "RPBE": 0.39}, "in r²SCAN": {"parts": [{"part": "Zr vacancy", "site's depth under the top": 0.2}], "other atoms far off any site, with that distance": [["Si", 1.97]]}}, {"form": 10, "energy, eV": {"r²SCAN": 0.56, "PBEsol": 0.46, "RPBE": 0.47}, "in r²SCAN": {"parts": [{"part": "Zr vacancy", "site's depth under the top": 0.2}], "other atoms far off any site, with that distance": [["Si", 2.1], ["Si", 1.94], ["Si", 0.85]]}}, {"form": 11, "energy, eV": {"r²SCAN": 0.98, "PBEsol": 0.84, "RPBE": 0.81}, "in r²SCAN": {"parts": [{"part": "Si vacancy", "site's depth under the top": 0.0}, {"part": "Zr vacancy", "site's depth under the top": 0.2}, {"part": "Si on Zr's site", "site's depth under the top": 0.2}, {"part": "Zr on Si's site", "site's depth under the top": 0.3}, {"part": "Si adatom", "height over the top": 0.0, "straight beneath": "no atom", "neighbours": {"Si": "1 at 2.38, 1 at 2.39, 1 at 2.52", "Zr": "1 at 2.81, 1 at 2.92"}}], "dumbbell": "Si and Si share Si's site, 2.52 Å apart.", "the parts' distances from each other, from an antisite's lattice site": [2.77, 2.77, 4.18, 5.5, 3.69, 2.8, 3.03, 2.8, 4.99, 2.33], "other atoms far off any site, with that distance": [["Si", 1.27], ["Zr", 1.04], ["Si", 0.61]]}}, {"form": 12, "energy, eV": {"r²SCAN": 0.99, "PBEsol": 0.87, "RPBE": 0.85}, "in r²SCAN": {"parts": [{"part": "Si vacancy", "site's depth under the top": 0.0}, {"part": "Zr vacancy", "site's depth under the top": 0.2}, {"part": "Si on Zr's site", "site's depth under the top": 0.2}, {"part": "Zr on Si's site", "site's depth under the top": 0.3}, {"part": "Si adatom", "height over the top": 0.01, "straight beneath": "no atom", "neighbours": {"Si": "1 at 2.38, 1 at 2.40, 1 at 2.53", "Zr": "1 at 2.78, 1 at 2.92"}}], "dumbbell": "Si and Si share Si's site, 2.53 Å apart.", "the parts' distances from each other, from an antisite's lattice site": [2.77, 2.77, 4.18, 5.49, 3.69, 2.8, 4.97, 2.8, 3.02, 2.31], "other atoms far off any site, with that distance": [["Si", 1.27], ["Zr", 1.02], ["Si", 0.66]]}}], "hops, with energies likewise": [{"hop": 1, "from form": 7, "to form": 8, "moves": ["Si goes 2.69 Å, from Si's site to Zr's site"], "saddle, eV": {"r²SCAN": 0.89, "PBEsol": 0.81, "RPBE": 0.75}}, {"hop": 2, "from form": 9, "to form": 5, "moves": ["Si goes 2.84 Å, from Si's site to Zr's site"], "saddle, eV": {"r²SCAN": 1.13, "PBEsol": 0.97, "RPBE": 0.97}}, {"hop": 3, "from form": 7, "to form": 9, "moves": ["Si goes 2.48 Å, from off the sites to Si's site"], "saddle, eV": {"r²SCAN": 1.11, "PBEsol": 0.92, "RPBE": 0.92}}, {"hop": 4, "from form": 12, "to form": 11, "moves": ["Si goes 3.87 Å, from Zr's site to Zr's site"], "saddle, eV": {"r²SCAN": 2.05, "PBEsol": 1.93, "RPBE": 1.81}, "note": "To within 0.15 Å, its saddle is also that of hop 5, and they share its rate in the diffusion."}, {"hop": 5, "from form": 5, "to form": 8, "moves": ["Zr goes 3.96 Å, from Zr's site to Zr's site", "Si goes 3.68 Å, from Zr's site to Zr's site", "Si goes 1.08 Å, from Si's site to off the sites"], "saddle, eV": {"r²SCAN": 2.05, "PBEsol": 1.93, "RPBE": 1.81}, "r²SCAN Vineyard prefactor from form 1, THz": 210.0, "note": "To within 0.15 Å, its saddle is also that of hop 4, and they share its rate in the diffusion."}], "directions": {"along [100]": {"the hops in one period of r²SCAN's route, each in some orientation and sense": [5, 1, 3, 2], "limiting hop": {"r²SCAN": 5, "PBEsol": 5, "RPBE": 5}, "migration barrier, eV": {"r²SCAN": 2.05, "PBEsol": 1.93, "RPBE": 1.81, "spread": "0.24 eV, or 12% of their mean size"}, "form 1 isn't on this route, whose barrier from its own lowest form is, in eV": {"r²SCAN": 1.88, "PBEsol": 1.85, "RPBE": 1.68}, "each method's limiting saddle over the plain Zr vacancy on (001), eV": {"r²SCAN": 1.49, "PBEsol": 1.6, "RPBE": 1.42}, "activation energy, with its formation, eV": {"r²SCAN": 2.31, "PBEsol": 2.58, "RPBE": 2.18, "spread": "0.40 eV, or 17% of their mean size"}, "rates": {"r²SCAN unstable mode, i THz": 2.7, "r²SCAN Vineyard prefactor from form 1, in the fixed cell, THz": 210.0, "prefactor in a method with another limiting hop or lowest form, from r²SCAN's vibrations of those, as used, THz": {"PBEsol": 190.0}, "log10 of the passages over one such saddle each way, per second, over the number of defects in the lowest form": {"100 °C": {"r²SCAN": -13.3, "PBEsol": -11.8, "RPBE": -10.1, "spread": 3.2}, "300 °C": {"r²SCAN": -3.7, "PBEsol": -2.7, "RPBE": -1.6, "spread": 2.1}, "400 °C": {"r²SCAN": -1.0, "PBEsol": -0.2, "RPBE": 0.8, "spread": 1.8}}}, "log10 of the defect's own diffusion coefficient at 300 °C, in cm²/s": {"r²SCAN": -18.8, "PBEsol": -18.0, "RPBE": -16.8}, "log10 of δD, in cm³/s": {"100 °C": {"r²SCAN": -39.7, "PBEsol": -43.4, "RPBE": -38.0, "spread": 5.4}, "300 °C": {"r²SCAN": -28.8, "PBEsol": -31.2, "RPBE": -27.7, "spread": 3.5}, "400 °C": {"r²SCAN": -25.8, "PBEsol": -27.9, "RPBE": -24.9, "spread": 3.0}}, "limiting saddle, in r²SCAN": {"moving atoms": [{"element": "Zr", "off the straight line": 1.13, "neighbours": {"Si": "1 at 2.54, 1 at 2.61, 1 at 2.64, 1 at 2.80, 1 at 2.94"}, "Bader charge": 1.47}, {"element": "Si", "off the straight line": 1.95, "neighbours": {"Si": "1 at 2.25", "Zr": "1 at 2.94, 1 at 3.10, 1 at 3.17"}, "Bader charge": -0.15}, {"element": "Si", "off the straight line": 0.01, "neighbours": {"Si": "1 at 2.44, 2 at 2.54, 1 at 2.87", "Zr": "1 at 2.82, 1 at 2.95"}, "Bader charge": -0.25}], "structure": {"elements, in order": "Si42Zr21Si42Zr20", "positions": [[3.6878, 6.6646, 6.5], [1.8439, 3.7129, 6.5], [1.8439, 0.7683, 8.3332], [3.6878, 3.72, 8.3332], [3.6878, 6.6646, 10.1664], [1.8439, 3.7129, 10.1664], [5.5317, -0.7683, 6.5], [3.6878, 11.1458, 6.5], [3.6878, 8.2012, 8.3332], [5.5317, 11.1529, 8.3332], [5.5317, -0.7683, 10.1664], [3.6878, 11.1458, 10.1664], [7.3756, 6.6646, 6.5], [5.5317, 3.7129, 6.5], [5.5317, 0.7683, 8.3332], [7.3756, 3.72, 8.3332], [7.3756, 6.6646, 10.1664], [5.5317, 3.7129, 10.1664], [9.2195, -0.7683, 6.5], [7.3756, -3.72, 6.5], [7.3756, 8.2012, 8.3332], [9.2195, -3.7129, 8.3332], [9.2195, -0.7683, 10.1664], [7.3756, -3.72, 10.1664], [11.0634, 6.6646, 6.5], [9.2195, 3.7129, 6.5], [9.2195, 0.7683, 8.3332], [11.0634, 3.72, 8.3332], [11.0634, 6.6646, 10.1664], [9.2195, 3.7129, 10.1664], [0.0, 6.6646, 6.5], [11.0634, -3.72, 6.5], [11.0634, 8.2012, 8.3332], [0.0, 3.72, 8.3332], [0.0, 6.6646, 10.1664], [11.0634, -3.72, 10.1664], [1.8439, -0.7683, 6.5], [0.0, 11.1458, 6.5], [0.0, 8.2012, 8.3332], [1.8439, 11.1529, 8.3332], [1.8439, -0.7683, 10.1664], [0.0, 11.1458, 10.1664], [3.6878, 1.5744, 6.5], [1.8439, 5.8585, 8.3332], [3.6878, 1.5744, 10.1664], [5.5317, 9.0073, 6.5], [3.6878, -1.5744, 8.3332], [5.5317, 9.0073, 10.1664], [7.3756, 1.5744, 6.5], [5.5317, 5.8585, 8.3332], [7.3756, 1.5744, 10.1664], [9.2195, 9.0073, 6.5], [7.3756, -1.5744, 8.3332], [9.2195, 9.0073, 10.1664], [11.0634, 1.5744, 6.5], [9.2195, 5.8585, 8.3332], [11.0634, 1.5744, 10.1664], [0.0, 1.5744, 6.5], [11.0634, -1.5744, 8.3332], [0.0, 1.5744, 10.1664], [1.8439, 9.0073, 6.5], [0.0, 13.2914, 8.3332], [1.8439, 9.0073, 10.1664], [1.8205, 0.7743, 12.0074], [3.7294, 3.6946, 11.9656], [3.5879, 6.6355, 13.923], [1.9339, 3.5759, 13.571], [1.852, 0.5057, 15.8611], [4.6564, 3.0435, 15.947], [3.6824, 8.1631, 12.0442], [5.5348, 11.1448, 11.9954], [5.5418, -0.6912, 13.8736], [3.6904, 11.1548, 13.9236], [3.5552, 7.7624, 15.9055], [5.5335, 11.2201, 15.5649], [5.5619, 0.7739, 11.9998], [7.3958, 3.693, 11.9818], [7.3531, 6.6671, 13.8371], [5.5851, 3.7044, 13.7923], [5.4793, 0.6487, 15.8931], [7.4123, 3.7272, 15.5456], [7.3555, 8.2076, 12.0231], [9.2348, -3.7293, 12.0135], [9.3538, -0.8458, 13.9383], [7.3244, -3.6952, 13.8758], [7.3124, 7.9122, 15.821], [15.0314, -4.5453, 15.8342], [9.2329, 0.7046, 12.0429], [11.0597, 3.7083, 11.9928], [11.0541, 6.6553, 13.8304], [9.2448, 3.6918, 13.8828], [9.3511, 0.4584, 15.8453], [11.0554, 3.7933, 15.55], [11.0419, 8.2103, 12.0238], [-0.0436, 3.6788, 12.0202], [0.0178, 6.9099, 13.8048], [10.9422, -3.805, 13.9506], [11.0484, 7.9287, 15.8044], [-3.8536, 3.7845, 15.5682], [0.0102, 8.2874, 11.978], [1.8566, 11.1461, 12.0043], [1.845, -0.7636, 13.8373], [0.0079, 11.1409, 13.9427], [-0.0382, 7.5242, 15.9732], [1.8478, 11.2424, 15.5656], [1.8171, 5.8558, 12.0067], [3.694, 1.4824, 13.8044], [3.7021, -1.5513, 12.003], [5.506, 8.9606, 13.9055], [3.6984, -1.5261, 15.6012], [5.499, 5.8638, 12.0277], [7.4199, 1.5192, 13.8725], [5.5501, 5.8311, 15.6165], [7.4015, -1.5534, 12.0136], [9.1719, 8.9473, 13.9479], [7.3812, -1.4817, 15.6305], [9.2073, 5.8695, 12.0028], [11.0597, 1.5291, 13.9057], [9.2049, 5.8723, 15.5876], [11.1041, -1.5794, 12.0062], [-0.0241, 1.4856, 13.8969], [13.0549, -2.7055, 15.094], [-0.0071, 13.3053, 12.0056], [1.8718, 8.9855, 13.9134], [-0.0118, 13.3256, 15.5993]]}}}, "across [100]": "The search found no route that advances without end."}, "in a cell of 90 sites, which isn't used": {"effective formation energy, eV": {"r²SCAN": 0.39, "PBEsol": 0.72, "RPBE": 0.43}, "migration barrier, eV": {"along [100]": {"r²SCAN": 1.9, "PBEsol": 1.96, "RPBE": 1.81}}}, "for reference, copper's vacancy on (111), calculated alike": {"migration barrier, eV": {"r²SCAN": 0.74, "PBEsol": 0.75, "RPBE": 0.63}, "activation energy, with its formation, eV": {"r²SCAN": 1.61, "PBEsol": 1.68, "RPBE": 1.35}}, "doubts": ["Some of these results are doubtful; see the notes after them."], "notes_on_the_results": {"doubts": ["The potential's search left paths untried or unsettled that might be lower.", "On the potential it also had a lower form that was too wide, deep or tangled to be followed.", "In r²SCAN the Si adatom on (001) forms for under 0.15 eV, so in equilibrium this face wouldn't stay as it was cut."]}, "run_times": ["r²SCAN relaxation of the crystal, and its stresses in each functional, in the DFT code (6 atoms): 92 s on 16 vCPUs (AMD EPYC).", "r²SCAN relaxation of the clean face in the DFT code (18 atoms): 11 s on 16 vCPUs (AMD EPYC).", "r²SCAN relaxation, 17 runs (89 to 125 atoms): 38 to 215 s each on 16 vCPUs (AMD EPYC, AMD EPYC 9755, Intel Xeon, Intel Xeon 6975P-C, Intel Xeon Platinum 8488C).", "r²SCAN single point, with a search for lower electronic states, in the DFT code, 24 runs (89 to 125 atoms): 191 to 819 s each on 16 vCPUs (AMD EPYC, AMD EPYC 9755, AMD EPYC 9R45, Intel Xeon, Intel Xeon 6975P-C).", "PBEsol single point, with a search for lower electronic states, in the DFT code, 26 runs (89 to 126 atoms): 95 to 391 s each on 16 vCPUs (AMD EPYC, AMD EPYC 9755, AMD EPYC 9R45, Intel Xeon, Intel Xeon 6975P-C, Intel Xeon Platinum 8488C).", "RPBE single point, with a search for lower electronic states, in the DFT code, 26 runs (89 to 126 atoms): 134 to 428 s each on 16 vCPUs (AMD EPYC, Intel Xeon, Intel Xeon 6975P-C).", "r²SCAN vibrations in the DFT code, 2 runs (90 to 126 atoms): 1,871 to 2,357 s each on 16 vCPUs (Intel Xeon).", "search for forms and paths on a learned potential, 2 runs (89 to 125 atoms): 4,083 to 4,103 s each on 16 vCPUs (AMD EPYC, Intel Xeon).", "r²SCAN single points on proposed structures in the DFT code, 4 runs (89 atoms): 169 to 379 s each on 16 vCPUs (AMD EPYC, AMD EPYC 9755, Intel Xeon).", "r²SCAN single points on proposed structures in the DFT code, 11 runs (89 to 125 atoms): 8 to 20 s each on one H100.", "r²SCAN climbing-image elastic band in the DFT code, 9 runs (89 to 125 atoms): 258 to 1,156 s each on 16 vCPUs (AMD EPYC, AMD EPYC 9755, AMD EPYC 9R45, Intel Xeon).", "r²SCAN relaxation, 14 runs (89 to 126 atoms): 9 to 26 s each on one H100.", "r²SCAN climbing-image elastic band in the DFT code, 9 runs (89 to 125 atoms): 27 to 102 s each on one H100.", "r²SCAN vibrations, for some of the atoms, in the DFT code, 18 runs (89 to 125 atoms): 96 to 146 s each on one H100.", "r²SCAN single point, with a search for lower electronic states, in the DFT code, 12 runs (125 to 126 atoms): 21 to 37 s each on one H100.", "single point, with no result as it ran out of memory: 685 s on 16 vCPUs (Intel Xeon).", "r²SCAN vibrations, for some of the atoms, in the DFT code, 4 runs (125 atoms): 2,768 to 8,334 s each on 16 vCPUs (AMD EPYC, Intel Xeon).", "search for forms and paths on a learned potential, 2 runs (125 atoms): 3,552 to 6,428 s each on 32 vCPUs (AMD EPYC, Intel Xeon).", "PBEsol single point, with a search for lower electronic states, in the DFT code, 10 runs (125 atoms): 12 to 19 s each on one H100.", "RPBE single point, with a search for lower electronic states, in the DFT code, 10 runs (125 atoms): 16 to 22 s each on one H100."]}